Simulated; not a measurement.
{"material": "amorphous SiO₂/largely crystalline HfO₂ with an oxide layer of 75% B and 25% Nb", "family": "dipole layers between amorphous silica and largely crystalline hafnia", "design": {"dopant": "Nb", "codopant": "B", "share": 75}, "added_cations_1e14_per_cm2": {"B": 5.44, "Nb": 1.81}, "method": "Learned potentials made this structure. NEP89 quenched the two films, and PET-MAD relaxed them, and then, with every mass set to 25 u, melted the middle of the stack at 5000 K, held it at 3200 K for 4.5 ps, cooled it to 1400 K in 9 ps and then to 100 K, and relaxed it. r²SCAN at 500 eV (PAW, Γ point, dipole correction) then relaxed it for up to 12 steps, towards 0.12 eV/Å. Atoms tagged 0 stayed where the potentials put them, and those tagged 2 moved as one body. The undoped stacks' and crystalline oxides' values were calculated beforehand in the DFT code, with the same PAW files. A threshold shift is the vacuum step of a blank, which is the same stack with a layer of HfO₂, less this stack's.", "check_against_measurements": "This method missed its check: for six elements, differences between mean shifts were 0.32 V off, where 0.25 was allowed and predicting no change gives 0.44. That supports a large change's direction, and not its size. The other quantities are unchecked. No measured shift was compared for B. No measured shift was compared for Nb.", "limits": "There is no silicon channel, gate metal or fixed charge, and the layer was put at the interface by hand. The potentials have no explicit long-range electrostatics. PET-MAD's energies favour large dipoles more than r²SCAN's do, so it probably exaggerates differences between layers. The slab's free faces can set its gap. The melt's height is fixed by an assumed volume for each oxide, which the added thickness mostly repeats.", "note": "This is one small glass. Its step scatters from glass to glass by 0.6 to 1.2 V, depending on the layer, so only the mean of many is a prediction. A state's shares are as the DFT code divides it among the atoms, and another division would give other shares.", "zero_of_the_shifts": "The blank only adds HfO₂ to HfO₂, which should shift nothing, yet its vacuum step lies 0.26 ± 0.05 V from that of the stack with no layer, for an unknown cause. So the zero of these shifts is unsure by about that much, and those from the blank were mostly more negative than the measured ones. This layer's mean shift is negative from the blank and positive from the stack with no layer, so the calculation doesn't show which way it moves a threshold.", "threshold_shift_of_all_cells_V": {"mean": -0.099, "standard_error": 0.079, "cells": 126, "mean_from_the_stack_with_no_layer": 0.168}, "r2SCAN": {"vacuum_step_hafnia_less_silica_eV": -1.033, "slab_gap_eV": 3.184, "highest_filled_state_shares": {"O": 0.94, "Si": 0.03, "Hf": 0.02, "B": 0.01, "Nb": 0.01}, "lowest_empty_state_shares": {"O": 0.35, "Si": 0.01, "Hf": 0.03, "B": 0.0, "Nb": 0.61}, "threshold_shift_V": -0.828, "largest_force_left_eV_per_angstrom": 0.081, "dopants": {"B": {"effective_coordination_number": 2.93, "oxygen_bond_angstrom": 1.362, "share_of_its_oxygens_on_Si": 0.19, "share_of_its_oxygens_on_Hf": 0.81}, "Nb": {"effective_coordination_number": 4.46, "oxygen_bond_angstrom": 1.883, "share_of_its_oxygens_on_Si": 0.56, "share_of_its_oxygens_on_Hf": 0.33}}, "Si_O_Si_bridges": 41, "oxygens_on_one_Si": 13, "O_O_bonds": 0}, "structure_from_the_learned_potentials": {"cell_angstrom": [10.5, 10.5, 29.0], "elements": "O O O O Si O Si O O O O O Si O O Si Si Si O Si Si O O O Si O Si O O Si O O O Si O O O O O Si Si O O Si O O O O O Si Si O O O O O O Si Si O Si O O O Si Si O O Si O O Si O Hf Hf O O O O O O O O O O O O Hf O O Hf Hf O O O Hf Hf O O Hf O Hf Hf O Hf Hf Hf Hf O O Hf O Hf O O O O O O O O O O Hf O O O O Hf Hf Hf Hf O O O O Hf O Hf O O Hf O O O B B O B O O O O Nb O B O B B Nb O O O O O O", "tags": "0100111100100001010001101111000100100000111011001000101111110001101011012121122222111221122212221112111211211122221211112111212221121222222121111111111111111111111111", "positions_angstrom": [[7.958, 3.794, 7.707], [6.255, 8.266, 9.97], [5.118, 6.359, 5.406], [9.864, 5.05, 6.156], [3.093, 9.223, 9.731], [0.613, 3.231, 9.837], [1.738, 3.28, 11.027], [5.56, 9.772, 11.878], [9.252, 0.925, 7.858], [0.346, 1.408, 5.725], [5.826, 5.606, 14.705], [6.62, 9.999, 7.72], [1.799, 3.466, 8.669], [5.679, 4.941, 7.495], [5.818, 0.955, 5.548], [0.738, 4.5, 13.631], [1.825, 1.175, 6.402], [5.313, 8.244, 11.302], [1.164, 7.209, 6.613], [4.845, 2.131, 6.098], [5.746, 4.946, 5.863], [6.248, 3.9, 9.764], [5.865, 1.878, 11.4], [1.703, 10.051, 6.408], [9.02, 1.461, 11.554], [5.638, 7.208, 12.49], [8.557, 3.774, 13.269], [7.241, 4.02, 12.342], [5.318, 7.782, 7.736], [0.31, 5.913, 7.187], [3.46, 8.271, 6.062], [3.601, 0.868, 13.398], [8.858, 8.914, 8.887], [5.643, 9.071, 8.67], [2.231, 10.051, 10.772], [2.117, 8.838, 8.487], [7.311, 4.863, 5.398], [4.976, 3.59, 5.346], [1.847, 2.175, 7.69], [2.095, 8.552, 6.888], [9.29, 7.473, 9.445], [7.903, 0.514, 12.347], [7.266, 0.196, 9.9], [9.296, 1.217, 6.228], [9.98, 4.736, 16.759], [2.932, 3.627, 9.863], [4.357, 10.012, 8.987], [9.771, 6.56, 8.213], [9.246, 7.025, 10.89], [6.4, 3.652, 8.179], [5.002, 7.804, 6.136], [8.697, 2.614, 5.652], [9.692, 4.911, 13.319], [8.28, 0.032, 5.679], [9.763, 0.481, 10.465], [8.262, 2.505, 10.544], [1.552, 4.323, 12.248], [8.772, 0.042, 9.195], [6.584, 0.418, 11.382], [1.422, 5.672, 14.446], [6.719, 10.214, 6.083], [3.318, 1.574, 5.825], [5.481, 2.404, 7.608], [9.458, 2.48, 12.746], [10.122, 0.003, 14.845], [8.514, 4.124, 6.21], [3.817, 8.062, 10.654], [6.064, 8.851, 5.458], [6.847, 3.135, 11.031], [0.174, 8.973, 18.044], [1.253, 4.799, 7.92], [5.468, 7.041, 14.124], [6.315, 2.512, 21.83], [8.912, 9.632, 19.538], [7.779, 2.51, 23.223], [7.657, 8.088, 19.777], [7.829, 4.699, 19.951], [1.062, 6.012, 21.833], [1.062, 9.517, 21.83], [1.064, 2.515, 21.84], [9.037, 9.525, 21.632], [3.826, 7.766, 23.589], [6.55, 8.102, 14.844], [4.637, 1.582, 17.454], [2.416, 0.911, 19.283], [6.632, 4.258, 23.652], [3.789, 9.526, 21.634], [4.164, 1.112, 15.346], [4.756, 9.384, 18.111], [3.824, 4.264, 23.6], [5.202, 7.76, 22.123], [7.784, 6.009, 23.222], [7.792, 6.104, 17.894], [1.387, 7.765, 23.642], [9.04, 2.513, 21.641], [5.196, 0.762, 22.122], [3.981, 2.5, 19.141], [4.549, 6.142, 18.586], [2.817, 5.65, 17.045], [10.446, 0.765, 22.125], [7.567, 0.717, 19.371], [1.089, 6.011, 16.327], [9.434, 5.1, 18.691], [6.637, 7.76, 23.648], [6.063, 0.254, 17.985], [3.484, 9.774, 19.579], [7.784, 9.514, 23.219], [9.091, 2.828, 16.428], [10.275, 0.695, 19.984], [7.816, 9.454, 17.398], [2.534, 6.012, 23.219], [6.311, 9.512, 21.833], [2.533, 2.514, 23.227], [9.072, 4.264, 23.596], [9.228, 2.913, 18.539], [1.38, 0.762, 23.651], [5.016, 0.741, 19.939], [0.141, 4.163, 20.038], [0.6, 3.238, 14.802], [5.044, 7.729, 20.052], [9.071, 0.762, 23.597], [10.33, 8.05, 20.048], [2.81, 7.84, 19.259], [6.722, 6.421, 19.463], [6.629, 0.762, 23.648], [0.604, 10.247, 16.115], [3.822, 0.765, 23.596], [1.383, 4.266, 23.654], [10.449, 7.765, 22.12], [7.426, 2.787, 19.722], [6.093, 3.938, 15.768], [10.448, 4.262, 22.128], [2.372, 3.489, 18.893], [9.039, 6.015, 21.636], [9.076, 7.766, 23.589], [3.791, 6.01, 21.636], [2.533, 9.517, 23.217], [3.789, 2.517, 21.641], [5.196, 4.259, 22.127], [7.196, 2.859, 17.276], [6.313, 6.008, 21.837], [0.748, 2.363, 19.156], [0.59, 2.32, 16.983], [1.049, 7.946, 16.094], [1.822, 1.883, 11.762], [0.275, 7.794, 18.822], [3.34, 8.727, 14.513], [0.371, 6.559, 18.308], [0.643, 9.04, 16.715], [5.53, 3.639, 19.816], [3.99, 7.501, 14.541], [2.489, 8.984, 13.465], [5.306, 2.616, 14.717], [7.527, 9.489, 15.568], [4.728, 4.264, 17.224], [3.988, 7.2, 19.318], [8.972, 1.008, 15.459], [3.985, 5.318, 17.579], [1.333, 2.59, 15.825], [2.141, 0.184, 12.583], [0.425, 0.37, 13.524], [9.164, 9.187, 14.651], [8.033, 3.624, 14.824], [6.189, 0.266, 15.826], [3.62, 9.672, 15.435], [2.583, 2.225, 15.693]]}, "structure_after_r2SCAN": {"cell_angstrom": [10.5, 10.5, 29.0], "elements": "O O O O Si O Si O O O O O Si O O Si Si Si O Si Si O O O Si O Si O O Si O O O Si O O O O O Si Si O O Si O O O O O Si Si O O O O O O Si Si O Si O O O Si Si O O Si O O Si O Hf Hf O O O O O O O O O O O O Hf O O Hf Hf O O O Hf Hf O O Hf O Hf Hf O Hf Hf Hf Hf O O Hf O Hf O O O O O O O O O O Hf O O O O Hf Hf Hf Hf O O O O Hf O Hf O O Hf O O O B B O B O O O O Nb O B O B B Nb O O O O O O", "tags": "0100111100100001010001101111000100100000111011001000101111110001101011012121122222111221122212221112111211211122221211112111212221121222222121111111111111111111111111", "positions_angstrom": [[7.958, 3.794, 7.707], [6.292, 8.3, 9.959], [5.118, 6.359, 5.406], [9.864, 5.05, 6.156], [3.102, 9.232, 9.73], [0.798, 3.208, 9.966], [2.093, 3.433, 10.972], [5.624, 9.875, 11.821], [9.252, 0.925, 7.858], [0.346, 1.408, 5.725], [6.21, 5.974, 14.805], [6.62, 9.999, 7.72], [1.799, 3.466, 8.669], [5.679, 4.941, 7.495], [5.818, 0.955, 5.548], [1.028, 4.782, 13.464], [1.825, 1.175, 6.402], [5.37, 8.329, 11.302], [1.164, 7.209, 6.613], [4.845, 2.131, 6.098], [5.746, 4.946, 5.863], [6.297, 3.941, 9.759], [6.016, 1.993, 11.444], [1.703, 10.051, 6.408], [9.139, 1.54, 11.498], [5.763, 7.357, 12.516], [8.829, 3.963, 13.129], [7.472, 4.181, 12.259], [5.318, 7.782, 7.736], [0.31, 5.913, 7.187], [3.46, 8.271, 6.062], [4.091, 1.037, 13.295], [8.858, 8.914, 8.887], [5.643, 9.071, 8.67], [2.305, 10.127, 10.77], [2.117, 8.838, 8.487], [7.311, 4.863, 5.398], [4.976, 3.59, 5.346], [1.847, 2.175, 7.69], [2.095, 8.552, 6.888], [9.296, 7.475, 9.446], [8.025, 0.601, 12.334], [7.322, 0.256, 9.897], [9.296, 1.217, 6.228], [10.536, 5.173, 16.563], [3.073, 3.791, 9.657], [4.357, 10.012, 8.987], [9.771, 6.56, 8.213], [9.237, 7.029, 10.89], [6.4, 3.652, 8.179], [5.002, 7.804, 6.136], [8.697, 2.614, 5.652], [9.988, 5.073, 13.055], [8.28, 0.032, 5.679], [9.834, 0.507, 10.43], [8.364, 2.566, 10.487], [1.89, 4.522, 12.133], [8.809, 0.048, 9.197], [6.681, 0.513, 11.385], [1.682, 6.006, 14.227], [6.719, 10.214, 6.083], [3.318, 1.574, 5.825], [5.481, 2.404, 7.608], [9.618, 2.586, 12.653], [10.568, 0.422, 14.663], [8.514, 4.124, 6.21], [3.861, 8.109, 10.678], [6.064, 8.851, 5.458], [6.983, 3.239, 11.017], [0.717, 9.465, 17.773], [1.253, 4.799, 7.92], [5.81, 7.371, 14.161], [6.95, 3.078, 21.585], [9.505, 10.131, 19.32], [8.415, 3.075, 22.977], [8.338, 8.492, 19.486], [8.447, 5.199, 19.793], [1.697, 6.578, 21.588], [1.697, 10.082, 21.584], [1.7, 3.081, 21.594], [9.673, 10.091, 21.387], [4.461, 8.332, 23.344], [6.963, 8.47, 14.655], [5.157, 2.109, 17.167], [3.065, 1.509, 19.037], [7.267, 4.824, 23.407], [4.424, 10.092, 21.388], [4.606, 1.508, 15.171], [5.471, 10.021, 17.904], [4.459, 4.83, 23.354], [5.837, 8.326, 21.878], [8.42, 6.575, 22.976], [8.271, 6.438, 17.643], [2.022, 8.331, 23.396], [9.675, 3.079, 21.395], [5.831, 1.328, 21.877], [4.606, 3.158, 18.848], [5.112, 6.73, 18.272], [3.365, 6.107, 16.772], [11.081, 1.331, 21.879], [8.227, 1.216, 19.163], [1.616, 6.463, 16.11], [9.995, 5.602, 18.497], [7.272, 8.326, 23.403], [6.743, 0.931, 17.701], [4.166, 10.398, 19.315], [8.42, 10.08, 22.973], [9.616, 3.26, 16.294], [10.908, 1.216, 19.747], [8.307, 9.947, 17.133], [3.169, 6.578, 22.973], [6.947, 10.077, 21.588], [3.168, 3.079, 22.982], [9.707, 4.83, 23.351], [9.771, 3.442, 18.363], [2.015, 1.328, 23.406], [5.696, 1.431, 19.676], [0.736, 4.71, 19.808], [0.92, 3.533, 14.636], [5.665, 8.267, 19.791], [9.706, 1.328, 23.352], [11.009, 8.598, 19.816], [3.452, 8.487, 18.952], [7.273, 6.87, 19.234], [7.264, 1.328, 23.402], [1.161, 10.695, 15.834], [4.458, 1.331, 23.35], [2.019, 4.832, 23.408], [11.084, 8.331, 21.875], [8.007, 3.296, 19.588], [6.508, 4.235, 15.694], [11.083, 4.828, 21.882], [2.942, 4.07, 18.712], [9.674, 6.581, 21.391], [9.712, 8.332, 23.344], [4.427, 6.576, 21.391], [3.168, 10.083, 22.972], [4.424, 3.083, 21.396], [5.832, 4.824, 21.882], [7.656, 3.105, 17.194], [6.948, 6.574, 21.592], [1.358, 2.893, 18.97], [1.109, 2.728, 16.827], [1.623, 8.394, 15.863], [2.509, 2.097, 11.67], [0.86, 8.31, 18.574], [3.723, 9.102, 14.616], [0.912, 7.068, 18.062], [1.206, 9.502, 16.458], [6.127, 4.316, 19.658], [4.394, 7.887, 14.708], [2.879, 9.275, 13.534], [5.673, 3.079, 14.512], [7.953, 9.887, 15.322], [5.173, 4.658, 17.211], [4.608, 7.812, 19.014], [9.485, 1.442, 15.333], [4.5, 5.823, 17.391], [1.77, 2.963, 15.625], [2.571, 0.387, 12.519], [0.832, 0.738, 13.3], [9.632, 9.595, 14.479], [8.415, 3.954, 14.729], [6.688, 0.738, 15.507], [3.986, 10.099, 15.484], [3.018, 2.667, 15.402]]}, "run_times": ["melt and quench of 2 cells with the learned potential PET-MAD, 64 runs (166 atoms): 2,622 to 7,358 s each on 4 vCPUs (AMD EPYC, Intel Xeon).", "r²SCAN relaxation, 128 runs (166 atoms): 108 to 1,376 s each on 16 vCPUs (AMD EPYC, Intel Xeon).", "HSE06 single point, 4 runs (166 atoms): 600 to 848 s each on 16 vCPUs (AMD EPYC, Intel Xeon)."]}